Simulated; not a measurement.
{"formula": "SnNb(PO4)2", "space_group": "C2/m", "property": "magnetic ordering temperature, exchange couplings and magnons", "method": {"name": "r²SCAN fit to collinear orders' energies, with a classical Monte Carlo", "program": "The DFT code and UppASD 6.0.2", "known_error": "On insulators in our tests, it came within a quarter of the measured ordering temperature for 8 of 17, and was mostly too high."}, "notes": ["The couplings are from the energies of collinear orders, with the relaxed crystal held. 10 runs were made, in cells of up to 24 atoms. The k-meshes have 60 to 72 points.", "They are fitted to E = −Σ J e·e over pairs of unit vectors, so a positive J favours parallel spins. There are 5 couplings, out to 9.2 Å, which take in those of longer bonds. The fit has no separate term for 3 bonds within that reach, the shortest at 8.23 Å, so their couplings are either missing or taken in by others. They have as many terms as there are energies, so nothing tests the fit.", "The Curie–Weiss temperature is much rougher than an ordering temperature, and can have the wrong sign where couplings compete.", "A coupling's neighbours are the number of such pairs that an atom of its first site has, on average.", "With the same couplings, quantum spins S would have mean-field and Curie–Weiss temperatures (S + 1)/S times as large as these classical ones.", "The values leave out spin–orbit coupling.", "The remaining notes are on the crystal's structure and ground state.", "r²SCAN can choose the wrong magnetic order, or give one to a crystal that really has none."], "caution": "Some of these results are doubtful; see the notes after them.", "structure": {"cell": {"a": 8.227, "b": 5.318, "c": 7.511, "beta": 92.32}, "sites": [["Sn", "2a", 0, 0, 0], ["Nb", "2c", 0, 0, 0.5], ["P", "4i", 0.3596, 0, 0.7271], ["O", "4i", 0.2317, 0, 0.5692], ["O", "4i", 0.2869, 0, 0.9075], ["O", "8j", 0.0358, 0.2601, 0.2956]], "relaxed_in": "r²SCAN", "starting_structure": "a calculated one from the Alexandria database"}, "values": {"neel_temperature_K": 15, "mean_field_temperature_K": 43, "curie_weiss_temperature_K": -43, "model_keeps_the_order": true, "magnon_bandwidth_meV": 23, "fastest_magnon_speed_km_per_s": 16, "mean_spins_with_what_they_induce_μB": {"Nb": 1.0}, "chief_couplings": [{"pair": "Nb–Nb", "distance_Å": 4.9, "neighbours": 4, "spins": "half opposed", "J_meV": 0.05}, {"pair": "Nb–Nb", "distance_Å": 5.32, "neighbours": 2, "spins": "opposed", "J_meV": -4.58}, {"pair": "Nb–Nb", "distance_Å": 7.51, "neighbours": 2, "spins": "opposed", "J_meV": -1.06}, {"pair": "Nb–Nb", "distance_Å": 8.83, "neighbours": 4, "spins": "half opposed", "J_meV": 0.02}, {"pair": "Nb–Nb", "distance_Å": 9.2, "neighbours": 4, "spins": "parallel", "J_meV": -0.03}]}, "ground_state": {"method": "r²SCAN", "program": "dft", "energy_above_hull_meV_per_atom": 83, "magnetic_order": "antiferromagnetic"}, "notes_on_the_results": {"notes": ["All of one atom's couplings add up to: Nb +11.1 meV. In such a sum each counts as positive where it favours this order. In the model, parallel spins lie 11 meV per spin above this order, with the structure held.", "In the model this order is stable against every small turn, so no spiral, canting or other order lies lower.", "In one direction its order has next to no stiffness, since its layers or chains are hardly coupled or since couplings cancel, and a lone layer or chain of such spins never quite orders. So the Monte Carlo's figure is only an estimate: the temperature at which the order spreads across the finite sample that was simulated, or across one of its layers. Whether and where the real crystal orders would depend on its anisotropy and on quantum fluctuations, which are left out.", "The magnons are from linear spin-wave theory without anisotropy. The long waves' speed in the slowest direction couldn't be settled.", "The remaining notes are on the crystal's structure and ground state.", "Without a U, the gap in r²SCAN of a compound with moments on an open d shell can be several times too narrow."]}, "run_times": {"this_property": ["r²SCAN single point, 10 runs (24 atoms, spin-polarised): from 8 s (60 k-points) to 22 s (72 k-points) on 16 vCPUs (AMD EPYC), summing to 2.1 min.", "UppASD, classical Heisenberg Monte Carlo temperature scan with the model's ground state and spin waves (2 spins and 16 couplings per cell, supercells of some thousands of spins): 62 s on 16 vCPUs (AMD EPYC).", "Together these used 50 vCPU-minutes."]}}